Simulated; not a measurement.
{"formula": "Sr2CaTe3", "space_group": "P-3m1", "property": "spin–orbit splittings at the band edges", "method": {"name": "r²SCAN with spin–orbit coupling", "program": "dft", "known_error": "In our tests on 11 semiconductors with no atom heavier than tellurium, r²SCAN's split-off energies were typically 5% under the measured ones (in Carrier and Wei, arXiv:cond-mat/0403409), while its gaps are usually too narrow, and its spin splittings have had only one test against measurement (Sakano et al., arXiv:1205.3005)."}, "notes": ["The bands, and so the gap, were made self-consistent with spin–orbit coupling, with no atom moved.", "The crystal has an inversion, which with time reversal keeps every level twofold, so no band's spins are split.", "The remaining notes are on the crystal's structure and ground state.", "The gap in r²SCAN+rVV10 is typically 20 to 30% too narrow, by our tests.", "With spin–orbit coupling a gap in r²SCAN+rVV10 is usually too narrow, so it needn't be nearer the real one than the gap without."], "values": {"r²SCAN_gap_without_the_coupling_eV": 2.04, "r²SCAN_gap_with_the_coupling_eV": 1.77, "valence_top_at": "Γ", "conduction_bottom_at": "M", "valence_spin_splitting_meV": 0, "valence_spin_splitting_coefficient_α_eV_Å": 0, "conduction_spin_splitting_meV": 0, "conduction_spin_splitting_coefficient_α_eV_Å": 0}, "structure": {"cell": {"a": 4.637, "c": 11.369}, "sites": [["Sr", "2d", "1/3", "2/3", 0.3283], ["Ca", "1a", 0, 0, 0], ["Te", "1b", 0, 0, 0.5], ["Te", "2d", "1/3", "2/3", 0.8442]], "relaxed_in": "r²SCAN+rVV10", "starting_structure": "a calculated one from the Open Quantum Materials Database"}, "ground_state": {"method": "r²SCAN+rVV10", "program": "dft", "energy_above_hull_meV_per_atom": 6, "magnetic_order": "none"}, "notes_on_the_results": {"notes": ["Without the coupling, the valence edge at Γ has three levels within 17 meV. With it, the second pair of levels there lies 12 meV lower than the first, and the third 865 meV lower. The closest fit to one threefold level has a split-off energy of 859 meV. That doesn't count as a value, since without the coupling another level lies 867 meV lower, and the coupling here may be strong enough to mingle the two.", "Without the coupling, the conduction edge isn't a threefold level that lies clear of the other bands, so it gets no split-off energy."]}, "run_times": {"this_property": ["r²SCAN single point, 2 runs (6 atoms): 6 s (50 k-points) and 8 s (243 k-points) on 4 vCPUs (AMD EPYC).", "r²SCAN single point with band energies, 2 runs (6 atoms, 50 k-points): 7 s (bands at 20 k-points) and 9 s (bands at 52 k-points) on 4 vCPUs (AMD EPYC).", "r²SCAN+SOC single point with band energies (6 atoms, 50 k-points, with a search for the band edges over many further k-points): 8 s on 16 vCPUs (AMD EPYC).", "Together these used 4.1 vCPU-minutes."]}}